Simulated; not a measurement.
{"formula": "Au2NbVS4", "space_group": "P-6m2", "property": "surface energy and work function", "of": {"face": "(0 0 0 1)", "terminations": ["S, with V at 1.41 Å beneath it as cut", "Au, with S at 2.32 Å and Nb at 3.88 Å beneath it as cut"]}, "method": {"name": "r²SCAN on a slab", "program": "dft", "known_error": "In our r²SCAN tests on four faces of Fe and Ni, work functions were 0.25 to 1.0 eV too low, and Fe's mean surface energy matched measurement; other magnets' are untested."}, "notes": ["The slab was started in the crystal's magnetic order, and no other was tried at the face.", "The surface stress is rough: in our test on one face of a metal, it went from 0.8 to 1.9 N/m with the mesh and the thickness.", "The moments are sizes, for each element's outermost atoms, however deep those lie. Each is within a sphere whose radius is about 0.4 of its atom's shortest bond, so a change in that bond at the face changes the value by that alone.", "The cut breaks 10.5 Au–S (2.32 Å) bonds per nm², for the two new faces together.", "The slab's two sides differ, so its energy and stress are their means, and any pair of numbers is in the order of the terminations.", "The slab is bare and stoichiometric. A learned potential (PET-OMat) chose its cut and starting positions, from which r²SCAN relaxed it, with its middle held. A reconstruction may have been missed, and no other thickness was tried.", "The values leave out spin–orbit coupling.", "The remaining notes are on the crystal's structure and ground state.", "r²SCAN can give a metal moments that are too large, or that the real one lacks, and can choose the wrong order."], "caution": "Some of these results are doubtful; see the notes after them.", "values": {"mean_surface_energy_J_per_m2": 0.86, "work_function_eV": [5.99, 5.7], "mean_tensile_surface_stress_averaged_over_directions_N_per_m": 0.9, "outer_atoms_move_out_from_slab_middle_A": [{"S": 0.0}, {"Au": {"least": -0.21, "greatest": 0.88}}], "moment_within_spheres_of_topmost_atoms_μB": [{"V": 0.92}, {"V": 0.92}], "their_moment_within_spheres_in_the_crystal_μB": [{"V": 1.03}, {"V": 1.03}]}, "structure": {"cell": {"a": 3.319, "c": 15.202}, "sites": [["Au", "2g", 0, 0, 0.2549], ["Nb", "1c", "1/3", "2/3", 0], ["V", "1f", "2/3", "1/3", 0.5], ["S", "2g", 0, 0, 0.102], ["S", "2g", 0, 0, 0.4072]], "relaxed_in": "r²SCAN", "starting_structure": "a calculated one from the Open Quantum Materials Database", "slab": {"atoms": 32, "thickness_A": 15.2, "surface_cell": {"a": 3.31, "b": 11.53, "gamma": 90.0}}}, "ground_state": {"method": "r²SCAN", "program": "dft", "energy_above_hull_meV_per_atom": 3, "magnetic_order": "antiferromagnetic"}, "notes_on_the_results": {"notes": ["Relaxing doubles the face's cell.", "It moves Au atoms by up to 1.4 Å, so the values are of a face that has rearranged, and may no longer end as it was cut.", "Another cut of this face gives 0.86 J/m², as the mean of its two sides.", "The remaining notes are on the crystal's structure and ground state.", "In its magnetic order, a distortion strains the crystal by up to 0.3% and shifts atoms by up to 0.03 Å, which is averaged out in the structure that is given.", "The ground state's bands, in r²SCAN, touch or overlap only slightly, and that functional can close a real gap.", "The ground state leaves out spin–orbit coupling, which would change its few states at the Fermi level."]}, "run_times": {"this_property": ["The learned potential PET-OMat, first guess at the structure, which DFT may not use (16 atoms): 8 s on 4 vCPUs (AMD EPYC).", "The learned potential PET-OMat, screening and relaxations of candidate slabs, 4 runs: from 63 s (at most 96 atoms, 1 face) to 3.6 min (at most 96 atoms, 9 faces) on 16 vCPUs, summing to 8.5 min.", "r²SCAN relaxation in a fixed cell, 6 runs (spin-polarised, cell with vacuum): from 2.2 min (32 atoms, 44 k-points, 5 steps) to 25 min (64 atoms, 18 k-points, 12 steps) on 16 vCPUs (Intel Xeon), summing to 48 min.", "r²SCAN single point, 8 runs (spin-polarised): from 1.9 min (16 atoms, 816 k-points) to 14 min (64 atoms, 36 k-points, cell with vacuum) on 16 vCPUs (Intel Xeon), summing to 43 min.", "r²SCAN single point with band energies (64 atoms, 36 k-points, bands at 17 k-points, spin-polarised, cell with vacuum): 22 min on 16 vCPUs (Intel Xeon).", "Together these used 33 vCPU-hours.", "These runs were for 5 cuts of its faces together."]}}